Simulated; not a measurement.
{"formula": "ZnO2", "space_group": "Pa-3", "property": "Seebeck coefficient against doping and temperature", "of": {"carriers": "electrons"}, "method": {"name": "Boltzmann equation at a constant relaxation time, on r²SCAN's bands with spin–orbit coupling", "program": "The DFT code and BoltzTraP2 26.3.1", "known_error": "In our only tests with gaps over 1 eV in r²SCAN, on three oxides and TiCoSb, whose gaps reach 2.2 eV, it fell short of all 14 measured coefficients, typically by a third."}, "notes": ["BoltzTraP2 interpolated the bands from 161 k-points that symmetry leaves distinct, and misses further points near the edges by about 2 meV.", "Each mass is that of one parabolic band with as many electrons and the same conductivity or Seebeck coefficient.", "While one sign of carrier conducts, the coefficient depends on how the relaxation time changes with energy, and not on its length. The second set of values has scattering in proportion to the density of states, which in doped crystals missed measurements by more, nearly always falling short, and sometimes had the wrong sign.", "Doping only moves the Fermi level in the static crystal's bands, which is crude at 10²¹ per cm³. Phonon drag and polarons are left out, and whether the crystal can be so doped or so heated isn't calculated.", "The remaining notes are on the crystal's structure and ground state.", "The gap in r²SCAN is typically 20 to 30% too narrow, by our tests."], "caution": "Some of these results are doubtful; see the notes after them.", "structure": {"cell": {"a": 4.873}, "sites": [["Zn", "4a", 0, 0, 0], ["O", "8c", 0.4122, 0.4122, 0.4122]], "relaxed_in": "r²SCAN", "starting_structure": "a calculated one from the Materials Project"}, "values": {"net_doping_per_cm3": [1e+18, 1e+19, 1e+20, 1e+21], "seebeck_coefficient_microvolt_per_K": {"300 K": [-775, -576, -378, -181], "600 K": [-821, -623, -424, -224], "900 K": [-845, -646, -448, -248]}, "seebeck_coefficient_with_scattering_by_density_of_states_microvolt_per_K": {"300 K": [-774, -575, -380, -200], "600 K": [-843, -644, -446, -247], "900 K": [-864, -665, -466, -265]}, "conductivity_over_relaxation_time_1e18_per_ohm_m_s": {"300 K": [0.014, 0.14, 1.4, 14], "600 K": [0.014, 0.14, 1.4, 13], "900 K": [0.013, 0.13, 1.3, 13]}, "fermi_level_above_the_conduction_band_bottom_eV": {"300 K": [-0.17, -0.11, -0.05, 0.02], "600 K": [-0.39, -0.27, -0.15, -0.02], "900 K": [-0.62, -0.44, -0.26, -0.07]}, "conductivity_mass_in_electron_masses": {"300 K": [1.9, 1.9, 2.0, 2.0], "600 K": [2.1, 2.1, 2.1, 2.1], "900 K": [2.1, 2.1, 2.1, 2.2]}, "seebeck_mass_in_electron_masses": {"300 K": [8.8, 8.8, 8.8, 8.1], "600 K": [6.3, 6.3, 6.3, 5.9], "900 K": [5.1, 5.1, 5.0, 4.8]}, "highest_power_factor_over_relaxation_time_1e10_W_per_m_K2_s": {"300 K": 46, "600 K": 67, "900 K": 80}, "doping_at_that_power_factor_per_cm3": {"300 K": 1e+21, "600 K": 1e+21, "900 K": 1e+21}, "seebeck_coefficient_at_that_power_factor_microvolt_per_K": {"300 K": -181, "600 K": -224, "900 K": -248}, "gap_of_these_bands_eV": 2.88}, "ground_state": {"method": "r²SCAN", "program": "dft", "energy_above_hull_meV_per_atom": 213, "magnetic_order": "none"}, "notes_on_the_results": {"notes": ["The bands have a gap of 2.88 eV, against a gap of 2.88 eV without spin–orbit coupling.", "Within 0.3 eV of their bottom, the conduction bands have minima at a point near k = (0.19, 0.19, 0.18) (8 valleys). Here k is in the reciprocal axes of the conventional cell. Valleys with a barrier of under 15 meV between them count as one.", "The highest power factor is sought among the dopings of 10¹⁷ to 10²¹ per cm³ that give the coefficient the carriers' own sign, and leave the Fermi level within 0.5 eV of the gap. At 300, 600 and 900 K it is still rising at one of those limits.", "The remaining notes are on the crystal's structure and ground state.", "Learned potentials relaxed some other structures of this formula and put them higher, and DFT didn't calculate them, so one may still be lower."]}, "run_times": {"this_property": ["r²SCAN+SOC single point with band energies, 3 runs (12 atoms, 5×5×5 k-mesh): from 12 s (bands at 35 k-points) to 29 s (bands at 119 k-points) on 16 vCPUs (Intel Xeon), summing to 57 s.", "BoltzTraP2, band interpolation and Boltzmann transport (12 atoms, 9 bands, 161 irreducible k-points): 5 s on 4 vCPUs (AMD EPYC).", "BoltzTraP2, band interpolation and search for valleys (12 atoms, 9 bands, 161 irreducible k-points): 3 s on 4 vCPUs (AMD EPYC).", "Together these used 16 vCPU-minutes."]}}